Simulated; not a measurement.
{"formula": "CsKSiTeS2", "space_group": "C2/m", "property": "refractive index and optical absorption", "method": {"name": "r²SCAN+rVV10 by independent particles, moved to HSE06's gap, without excitons, local fields, phonons or spin–orbit coupling", "program": "dft", "known_error": "In our tests on 54 crystals with direct gaps over 1.2 eV, it missed the refractive index measured below the gap by 3% on average, while Abbe numbers were about a quarter too high, and absorption near the edge was often only half the measured."}, "notes": ["If p, d or f levels of Te form a band edge, spin–orbit coupling mixes them, which can brighten a weak or forbidden transition, though not one that parity forbids, and can shrink the spread between polarisations.", "The onsets share the error of HSE06's gap. In our tests on 150 semiconductors to which it gave 1 to 4 eV, HSE06 missed the measured gap by 0.3 eV on average, and was up to about 1 eV too narrow in ionic ones.", "Coordinates of k are in the reciprocal axes of the conventional cell.", "The remaining notes are on the crystal's structure and ground state.", "The gap in r²SCAN+rVV10 is typically 20 to 30% too narrow, by our tests."], "caution": "Some of these results are doubtful; see the notes after them.", "structure": {"cell": {"a": 13.834, "b": 7.063, "c": 10.283, "beta": 127.68}, "sites": [["Cs", "4i", 0.2287, 0, 0.8489], ["K", "4i", 0.4265, 0, 0.625], ["Si", "4i", 0.1169, 0, 0.1741], ["Te", "4i", 0.1104, 0, 0.4078], ["S", "4g", 0, 0.2283, 0], ["S", "4i", 0.2903, 0, 0.2352]], "relaxed_in": "r²SCAN+rVV10", "starting_structure": "a calculated one from the Open Quantum Materials Database"}, "values": {"refractive_index_at_long_wavelengths": 2.02, "electronic_permittivity": 4.08, "refractive_index_at_589_nm": 2.1, "refractive_index_at_589_nm_by_polarisation": {"along b": 1.97, "perpendicular to the bc plane": 2.1, "along c": 2.24}, "birefringence_at_long_wavelengths": 0.205, "birefringence_at_589_nm": 0.263, "abbe_number": 16, "onset_of_direct_absorption_at_1_per_μm_eV": 3.31, "onset_above_band_gap_eV": 0.42, "onset_of_direct_absorption_at_10_per_μm_eV": 4.08, "direct_absorption_at_589_nm_per_μm": 0, "efficiency_of_an_ideal_solar_cell_0.5_μm_thick_by_direct_absorption_percent": 1.9}, "ground_state": {"method": "r²SCAN+rVV10", "program": "dft", "energy_above_hull_meV_per_atom": 12, "magnetic_order": "none"}, "notes_on_the_results": {"notes": ["Every transition is moved up by 0.57 eV, which makes the least direct gap 3.09 eV, as in HSE06. The band gap in HSE06 is 2.88 eV, and without phonons nothing is absorbed between the two.", "The transition across r²SCAN+rVV10's least direct gap, at the zone-boundary point k = (1, 0, −0.5), is forbidden or nearly so: its Kane energy 2|p|²/m is under 0.01 eV. The first transition at that point whose mean Kane energy is 1 eV or more lies 1.11 eV higher.", "Some polarisation reaches 1 per μm at 3.27 eV, and at 3.64 eV all of them do, a spread of 0.37 eV. The first polarisation lies at 62° from c and the last along b, 90° apart.", "Up to 10 eV, the mean ε₂, smoothed by 0.1 eV, has peaks of 4.0 at 5.2 eV and 7.4 at 7.7 eV.", "Sunlight (AM1.5G) offers 2.5 mA/cm² above the band gap of 2.88 eV, of which a film 500 nm thick on a mirror, with no reflection at its front, absorbs 0.8 by direct transitions. With only the radiative loss of a perfect absorber with that gap, a film's efficiency would be 1.9%.", "Spin–orbit coupling, which is left out, narrows the least direct gap by 0.13 eV, and may move the onsets by as much."]}, "run_times": {"this_property": ["HSE06 single point with band energies (12 atoms, 30 k-points, bands at 6 k-points): 24 s on 16 vCPUs (Intel Xeon).", "r²SCAN+rVV10 single point with independent-particle optics (12 atoms, 45 k-points, 119 bands, k·p interpolation between the k-points): 37 s on 4 vCPUs (AMD EPYC).", "r²SCAN+rVV10 single point with independent-particle optics (12 atoms, 45 k-points, 1 k-point for the optics, 29 empty bands): 23 s on 4 vCPUs (AMD EPYC).", "Together these used 10 vCPU-minutes."]}}